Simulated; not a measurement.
{"title": "The binding of Ni–O pairs in Mo", "host": {"structure": "body-centred cubic", "space_group": "Im-3m (229)", "sites_in_the_supercell": 108, "its_shortest_side_Å": 13.4}, "method": "Plane-wave PAW DFT in VASP 6.6.1, at 0 K and with no zero-point energy, in one periodic supercell of the ideal crystal. The learned potential PET-MAD proposed starts, and r²SCAN relaxed them. PBEsol and RPBE are single points on those structures, scaled to each one's own volume, and might themselves prefer others. All three share r²SCAN's corrections for a denser k-mesh and for elastic images. Relaxations were at a fixed lattice, at 420 eV on a 2×2×2 Γ-centred mesh. The pairs' began shaken, and any symmetry that they nearly ended with was then made exact. The guests' values are from final single points at 500 eV, on a 3×3×3 Γ-centred mesh, with Gaussian smearing of 0.2 eV extrapolated to none. The denser mesh is 5×5×5 Γ-centred, with r²SCAN's density held, so VASP warns of its stress and forces, which aren't used. The potential relaxed 37 placings of the pair, and r²SCAN 3 of those: the nearest few, and the potential's lowest. So a lower form, or a bound one further apart, can have been missed. Sites are compared without the correction for images, with a replaced atom going to the bulk. Alone, Ni was first relaxed without spin, and then given a starting moment in the final point. No lone moment over 0.15 μB lasted, and the pairs ran without spin. A run with spin began with a few cycles of PBEsol+U, which aren't meant to converge, so that its moments started full. No value has a U.", "definitions": "A binding energy is the total energy of the two lone guests' cells, less that of the pair's cell and the perfect one, so it's positive where they attract. It's corrected for each cell's elastic energy with its periodic images, by point dipoles in an anisotropic continuum, from r²SCAN's stresses and stiffness in all three methods. Each guest is on the site that r²SCAN found lowest for it alone, of those listed as tried, and may shift in a pair. Only the lowest place of each sort is given, and another, such as a second kind of void, can lie within 0.03 eV. The host lacks only the atoms that the guests replace. No further vacancy, antisite or third guest takes part, and nothing precipitates, though any of those may lie far lower. Spins are collinear, with no spin–orbit coupling. A relaxation volume is that by which the free crystal would swell, and a moment is that in the atom's own sphere. A guest's neighbours are the host's atoms up to 0.35 Å beyond its nearest. A lone guest's offset of under 0.1 Å from its site may only be left from a shaken start.", "lab_check": "Pairs of a substitutional and an interstitial guest missed our mark against measurements. For O with Ti, V and Ta in Nb, r²SCAN binds too weakly by 0.19, 0.14 and 0.24 eV (27, 25 and 80%), so its mean error is 37% of their mean binding, where the mark was 30%. The signs and the order are right. Those measurements (Lauf and Altstetter, Acta Metall. 27, 1979) rest on a model of trapping in alloys of a few per cent. No other host, and no interstitial but O, was checked.", "known_errors": "The cell's size is probably the largest error. Going from 108 to 256 atoms moved r²SCAN's binding energy of the closest pair by 0.004 eV (2%) for Al–Al in Cu and 0.005 (10%) for Cu–Cu in Al, but by 0.08 (48%) for Ti–O in Al, whose greatest fell by 0.06 (60%). So one of under about 0.1 eV may be the cell's, even where the methods agree. Relaxing at the coarser settings can leave 0.02 eV, which is 20% of a weak binding of 0.1 eV. In five cases, denser meshes moved r²SCAN's by up to 0.024 eV (at most 14% of a case's largest), and the other two methods', with the shared correction, by up to 0.04 (at most 42%). In two, a higher cutoff with harder datasets moved them by up to 0.008 eV (5%). Those tests moved a lone guest's relaxation volume by up to 1.3 Å³ (20%). A harder search with the same potential, from another seed, found no lower pair in 6 of 6 cases. All these tests were in Al or Cu, but for one of the self-consistent mesh in Mo. Halving the smearing moves a binding energy by 0.005 eV on average (5% of a weak one), and by up to 0.025. No second code has repeated these values.", "host's_volume_per_atom_Å³": {"r²SCAN": 15.7, "PBEsol": 15.36, "RPBE": 16.04}, "lone_guests_in_r²SCAN": {"Ni": {"site": "in place of Mo", "neighbours_Å": "8 Mo at 2.74", "off_its_site_Å": 0.0, "Bader_charge": -0.43, "moment_μB": 0.0, "relaxation_volume_Å³": -4.0, "principal_elastic_dipoles_eV": [-6.8, -6.8, -6.8]}, "O": {"site": "between the sites", "other_sites_tried_eV_above_it": {"off-centre in a vacancy of Mo": 0.35}, "neighbours_Å": "2 Mo at 1.94, 2 Mo at 2.22, 2 Mo at 2.28", "Bader_charge": -1.28, "relaxation_volume_Å³": 8.8, "principal_elastic_dipoles_eV": [8.1, 8.1, 28.9]}}, "pairs": [{"distance_Å": 1.95, "binding_energy_eV": {"r²SCAN": 1.168, "PBEsol": 1.162, "RPBE": 1.009}, "of_which_the_corrections_eV": {"for_images": -0.035, "to_the_densest_mesh": 0.01}, "r²SCAN": {"shared_neighbours": 0, "change_in_relaxation_volume_Å³": -2.4, "host's_largest_move_Å": 0.26, "Ni": {"neighbours_Å": "1 Mo at 2.49, 2 Mo at 2.52, 1 Mo at 2.56, 1 Mo at 2.63", "off_its_site_Å": 0.53, "Bader_charge": -0.3}, "O": {"neighbours_Å": "1 Mo at 1.99, 1 Mo at 2.19, 2 Mo at 2.21, 1 Mo at 2.23", "Bader_charge": -1.24}}}, {"distance_Å": 2.76, "binding_energy_eV": {"r²SCAN": 0.5, "PBEsol": 0.496, "RPBE": 0.504}, "of_which_the_corrections_eV": {"for_images": -0.021, "to_the_densest_mesh": 0.035}, "r²SCAN": {"shared_neighbours": 0, "change_in_relaxation_volume_Å³": 1.0, "host's_largest_move_Å": 0.33, "Ni": {"neighbours_Å": "2 Mo at 2.54, 4 Mo at 2.75", "off_its_site_Å": 0.29, "Bader_charge": -0.41}, "O": {"neighbours_Å": "2 Mo at 1.93, 1 Mo at 2.05, 2 Mo at 2.22", "Bader_charge": -1.24}}}], "greatest_binding_energy_of_these_eV": {"r²SCAN": 1.168, "PBEsol": 1.162, "RPBE": 1.009}, "the_methods'_agreement": {"the_closest_form": "attracts in r²SCAN, PBEsol and RPBE", "each_method's_lowest_form": "attracts in r²SCAN, PBEsol and RPBE", "methods_that_prefer_another_form_than_r²SCAN's_by_over_0.02_eV": "none"}, "pairing_constant": {"about": "The number of pairs over the product of the lone guests' numbers, all three counted per host atom, in a dilute solution at equilibrium. It's summed over the listed forms that bind, each by its number of orientations, and has no vibrational or magnetic entropy, so it's good only to an order of magnitude at best. It's less sure where a lone guest rattles on its site, as F does in Cu, whose 24 orientations could as well count as one. The guests may not move fast enough to reach it.", "log10_at_100_°C": {"r²SCAN": 16.1, "PBEsol": 16.0, "RPBE": 13.9}, "log10_at_400_°C": {"r²SCAN": 9.0, "PBEsol": 9.0, "RPBE": 7.9}}, "atoms_near_r²SCAN's_lowest_pair_Å": "Ni 0.00 0.00 0.00; O 0.05 -1.95 -0.05; Mo 0.04 -3.95 -0.04; Mo 1.60 -2.08 -1.60; Mo 1.60 -2.08 1.52; Mo -1.52 -2.08 -1.60; Mo -1.52 -2.08 1.52; Mo -1.58 1.08 1.58; Mo 1.65 1.07 1.57; Mo -1.57 1.07 -1.65; Mo 1.64 1.07 -1.64; Mo 0.03 2.63 -0.03; Mo -3.11 -0.49 -0.04; Mo 0.04 -0.49 3.11; Mo 3.19 -0.50 -0.04; Mo 0.04 -0.50 -3.19", "doubts": ["Some of these results are doubtful; see the notes after them."], "notes_on_the_results": {"doubts": ["r²SCAN's binding energy is still +0.50 eV in the farthest form, so further shells, and the guests' periodic images, may matter too."]}, "run_times": ["a reference's energy against its size, by r²SCAN in VASP (1 atoms): 62 s on 32 vCPUs (AMD EPYC).", "a reference's energy against its size, by PBEsol in VASP (1 atoms): 46 s on 32 vCPUs (AMD EPYC).", "a reference's energy against its size, by RPBE in VASP (1 atoms): 48 s on 32 vCPUs (AMD EPYC).", "a relaxation by r²SCAN at the quick settings, in VASP, 10 runs (108 to 109 atoms): 2,053 to 21,221 s each on 32 vCPUs (AMD EPYC, Intel Xeon).", "the strained host, for its stiffness, by r²SCAN in VASP, 6 runs (1 atoms): 311 to 1,766 s each on 32 vCPUs (AMD EPYC).", "tests of the perfect cell for a distortion and a moment, by r²SCAN in VASP (108 atoms): 12,443 s on 32 vCPUs (AMD EPYC).", "a single point by r²SCAN at the final settings, and on a denser mesh with its density held, in VASP, 7 runs (108 to 109 atoms): 3,865 to 22,314 s each on 32 vCPUs (AMD EPYC, Intel Xeon).", "a search with the learned potential PET-MAD, 6 runs: 28 to 150 s each on 8 vCPUs (AMD EPYC, Intel Xeon).", "a single point by PBEsol at the final settings, in VASP, 5 runs (108 to 109 atoms): 833 to 3,420 s each on 32 vCPUs (AMD EPYC, Intel Xeon).", "a single point by RPBE at the final settings, in VASP, 5 runs (108 to 109 atoms): 1,479 to 4,294 s each on 32 vCPUs (AMD EPYC, Intel Xeon)."]}